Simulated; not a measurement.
{"formula": "RbSbS2", "space_group": "P-1", "property": "point defect", "of": {"defect": "Sn on Sb's site", "site": ["Sb", "2i", 0.2843, 0.9877, 0.5868]}, "method": {"name": "r²SCAN+rVV10 supercell at one k-point, searched from several starting structures in PBEsol, corrected for its size, and set against HSE06's band edges", "program": "VASP 6.6.1, with our DFT code for the band edges and the permittivity, and pydefect 0.10.1 for the correction", "known_error": "Twenty donors' levels were 0.15 eV from measured ones on average, but the seven deeper than 0.1 eV were 0.4 off and the worst 1.4, and localised holes were up to 0.8 eV too deep; formation energies were 0.5 eV off for Schottky and Frenkel pairs, nearly all in halides, and a like calculation of neutral oxygen vacancies was 0.8 eV off."}, "notes": ["The remaining notes are on the crystal's structure and ground state.", "A measured crystal that otherwise matches it is reported with a distortion to a lower symmetry, which the calculated one lacks.", "The gap in r²SCAN+rVV10 is typically 20 to 30% too narrow, by our tests."], "caution": "Some of these results are doubtful; see the notes after them.", "values": {"host_band_gap_eV": 2.69, "stable_charges": [1, 0, -1], "transition_levels": [{"charges": "+1/0", "above_valence_band_eV": null, "below_conduction_band_eV": null}, {"charges": "0/-1", "above_valence_band_eV": 1.25, "below_conduction_band_eV": 1.44, "kind": "hole localised at the defect"}], "formation_energy_with_fermi_level_at_valence_band_top_eV": {"+1": -0.3, "0": 0.48, "-1": 1.73}, "formation_energy_with_fermi_level_in_mid_gap_eV": 0.39, "growth_for_these_energies": {"favours_the_defect": "most", "chemical_potentials_from_elements_at_0_K_eV": {"Sn": -0.4, "Sb": 0.0}, "in_equilibrium_with": ["solid RbSnS₂ from Alexandria"]}, "unpaired_electrons": {"+1": 0, "0": 1, "-1": 0}}, "structure": {"cell": {"a": 6.45, "b": 6.467, "c": 12.095, "alpha": 101.11, "beta": 99.47, "gamma": 103.97}, "sites": [["Rb", "2i", 0.1702, 0.4361, 0.3466], ["Rb", "2i", 0.2118, 0.8907, 0.0778], ["Sb", "2i", 0.2843, 0.9877, 0.5868], ["Sb", "2i", 0.3051, 0.4161, 0.8463], ["S", "2i", 0.2611, 0.0235, 0.8179], ["S", "2i", 0.2915, 0.3754, 0.6239], ["S", "2i", 0.3056, 0.4226, 0.0922], ["S", "2i", 0.3285, 0.983, 0.3665]], "relaxed_in": "r²SCAN+rVV10", "starting_structure": "a calculated one from the Materials Project"}, "ground_state": {"method": "r²SCAN+rVV10", "program": "our DFT code", "energy_above_hull_meV_per_atom": 0, "magnetic_order": "none"}, "notes_on_the_results": {"notes": ["Charges from +1 to −1 were calculated, in a supercell of 48 atoms whose images lie 10.2 Å apart. There, at one mean-value k-point, away from Γ, VASP relaxed ten defect structures with PBEsol, and then, with r²SCAN+rVV10, the best at each charge that the defect held. A relaxation stops, often at its first step in the second functional, once it is predicted to gain under 4 meV more in the first or 8 meV in the second, and that gain is counted. One that runs out of steps may have up to 50 meV left. The size correction (after Kumagai and Oba) uses a static permittivity of 6 to 46 by axis. Of two sites it is on the one that is lowest at a charge of −1, by 0.05 eV in PBEsol. Its other charges were started only there, and on another site its levels may differ.", "Aligned by the mean electrostatic potential, HSE06's valence-band top lies 0.31 eV below r²SCAN+rVV10's, and its conduction-band bottom 0.26 eV above r²SCAN+rVV10's, whose gap is 2.13 eV with the supercell's settings. These values leave out spin–orbit coupling, which hardly changes the ground state's gap. Unless it is said below, a deep level stays put while those edges move, so its depth changes by that edge's shift.", "The level (+1/0) isn't settled, since if the localised hole comes out too deep, it comes out too near the valence band. The crossing (+1/−1) doesn't depend on that, and lies 1.02 eV above the valence-band top. At the level (0/−1) the hole is localised on and around one Sn (one with 4 S neighbours). Its energy is taken from the orbital that it empties, in the distorted cell with that orbital filled, since r²SCAN would spread it out, and moves with the valence-band top from r²SCAN to HSE06. In our tests holes that spread this far over their neighbours came out 0.2 to 0.3 eV too deep in a cell of the usual size.", "At a charge of −1, it has 4 S at 2.55 to 2.90 Å, where Sb had 4 S at 2.42 to 2.79 Å. At a charge of +1, it has 4 S at 2.35 to 2.47 Å, where Sb had 4 S at 2.42 to 2.79 Å, and lies 0.8 Å off the site. At a charge of 0 the defect has the localised hole. 38% of its orbital is on one Sn, with 49% in all on four S nearby. The Sn's 4 bonds to S, of 2.55 to 2.90 Å, shorten by between 0.10 and 0.19 Å. The Sn moves 0.29 Å relative to those neighbours.", "The following capture's numbers are only for information, and aren't settled, since the carrier is loosely trapped, and in GaN such a one's emission came out 0.8 eV too low. At a charge of 0 the defect can capture an electron from the conduction-band bottom, which frees 1.44 eV. The atoms then move, by 5.4 amu^½ Å in mass-weighted distance, and give 0.71 eV to phonons, so the emission peaks at 0.73 eV. Of that relaxation, 0.22 eV is the correction for the cell's size, mostly for the ions' polarisation beyond it. The motion and its forces are only those within the cell. By the forces that set off that motion, the phonons' mean energy is 28 meV, and so the Huang–Rhys factor is 25. That makes the band 0.33 eV wide at half its height in the cold, and 0.47 eV at 300 K. The two states' parabolas cross 0.18 eV up, which is the classical barrier to capture without light. Any error in HSE06's gap passes into these energies.", "By this method a hole also traps itself in the perfect crystal, by 0.34 eV, so no more than the rest of its depth binds it to the defect.", "These numbers aren't settled, and are only for information. Counted from the valence-band top, the runs put the level (+1/0) at 0.78 eV.", "With the Fermi level less than 0.30 eV above the valence-band top, or less than 0.96 eV below the conduction-band bottom, its energy is below zero, so it would form until it had pushed the Fermi level back.", "The charge 0 is stable by only 0.24 eV, which is within this method's error, so it may not be stable at all. Only the nearest neighbours are listed, so longer bonds may be left out. HSE06 often makes so wide a gap too narrow, by a few tenths of an eV or, in the widest, by over 2 eV, so levels may lie further from one edge or both than is given, and one just inside the true gap may be missed. The edges' error also passes into the formation energies of charged states, and of those with a shallow or localised carrier.", "The remaining notes are on the crystal's structure and ground state.", "Only estimates put some other structures of this formula higher, so one may still be lower. They rest partly on a stored DFT result in our DFT code's r²SCAN, shifted by a fit to the scale of our DFT code's r²SCAN+rVV10, and partly on a structure that a learned potential relaxed, and DFT didn't."]}, "run_times": {"this_property": ["Our DFT code, r²SCAN single point (16 atoms, 24 k-points): 12 s on 4 vCPUs (AMD EPYC).", "Our DFT code, r²SCAN single point (16 atoms, 100 k-points): 13 s on 16 vCPUs (AMD EPYC).", "Our DFT code, r²SCAN single point with band energies, 3 runs (16 atoms, 24 k-points): from 10 s (bands at 15 k-points) to 16 s (bands at 109 k-points) on 16 vCPUs (AMD EPYC), summing to 38 s.", "Our DFT code, HSE06 single point with band energies (16 atoms, 24 k-points, bands at 4 k-points): 2.9 min on 32 vCPUs (Intel Xeon).", "Our DFT code, r²SCAN single point with band energies (16 atoms, 50 k-points, bands at 4 k-points): 7 s on 16 vCPUs (AMD EPYC).", "Our DFT code, r²SCAN DFPT Γ-point phonons, permittivity and Born charges with their ground state (16 atoms, 40 k-points, further k-points of its own for the field's response): 43 s on 16 vCPUs (AMD EPYC).", "Our DFT code, r²SCAN DFPT Γ-point phonons with their ground state (16 atoms, 160 k-points): 4.2 min on 16 vCPUs (Intel Xeon).", "pydefect, finite-size charge corrections, 16 runs: 2 to 3 s each on 4 vCPUs (Intel Xeon), summing to 33 s.", "Its runs, timed or not, include those on the perfect crystal, and any on an element, but not those behind its hull of competing phases."]}}